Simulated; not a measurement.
{"formula": "ScPdBi", "space_group": "F-43m", "property": "phonon spectrum", "method": {"name": "harmonic phonons by finite displacements in r²SCAN", "program": "The DFT code for the forces and phonopy 4.13 for the interpolation, with our own scripts for the force constants and sums", "known_error": "In our tests of r²SCAN on insulators without moments, the highest optical frequency at Γ, without any longitudinal shift, was typically 1.3% from the measured one (91 crystals) and the entropy at 298 K 1.2% (62), with nine in ten within about 6 and 4%, but one soft polar mode was 30% too low."}, "notes": ["The force constants are from frozen waves at 6 distinct wavevectors, on a superlattice that is at least 12 Å across.", "The sums over the modes are given whether or not the crystal survives to each temperature, and leave out anharmonicity and thermal expansion.", "An instability between the calculated wavevectors could be missed, as could a weak one to a uniform strain.", "The Debye temperature is that of a Debye spectrum with the same mean frequency, and can lie far from the usual one, which rests on the sound waves.", "The dispersion's lines are in the reciprocal axes of the conventional cell, and run from Γ up to the wave that doubles the primitive cell. A point with * is interpolated, which is least sure for the lowest branches, and can make a real mode imaginary. Without the LO–TO splitting, its longitudinal modes may be too low at ζ = 0, and any interpolated point is less sure.", "The vibrations are calculated without spin–orbit coupling, which can shift them with such heavy atoms.", "The remaining notes are on the crystal's structure and ground state.", "The ground state's two gaps alone don't show whether spin–orbit coupling has inverted the bands.", "Without spin–orbit coupling, the gap in r²SCAN of a compound of Pb, Bi or Po can be far wider than the real one, as it is in PbTe and Bi₂Te₃."], "caution": "Some of these results are doubtful; see the notes after them.", "values": {"has_imaginary_modes": false, "highest_frequency_cm-1": 231, "optical_frequencies_at_gamma_cm-1": [148, 148, 148, 192, 192, 192], "frequencies_at_zone_boundary_cm-1": {"L": [64, 64, 101, 140, 140, 146, 187, 187, 231], "X": [72, 72, 96, 136, 136, 140, 201, 201, 206]}, "dispersion_cm-1": {"(ζ, 0, 0)": {"ζ = 0": [0, 0, 0, 148, 148, 148, 192, 192, 192], "ζ = 1/4*": [28, 28, 51, 146, 146, 146, 195, 195, 195], "ζ = 1/2": [51, 51, 90, 137, 143, 143, 199, 199, 202], "ζ = 3/4*": [66, 66, 100, 135, 138, 138, 201, 201, 205], "ζ = 1": [72, 72, 96, 136, 136, 140, 201, 201, 206]}, "(ζ, ζ, 0)": {"ζ = 0": [0, 0, 0, 148, 148, 148, 192, 192, 192], "ζ = 1/4*": [35, 39, 69, 142, 146, 147, 188, 196, 205], "ζ = 1/2": [64, 69, 97, 132, 140, 152, 184, 199, 218], "ζ = 3/4*": [73, 78, 94, 129, 136, 152, 193, 198, 213], "ζ = 1": [72, 72, 96, 136, 136, 140, 201, 201, 206]}, "(ζ, ζ, ζ)": {"ζ = 0": [0, 0, 0, 148, 148, 148, 192, 192, 192], "ζ = 1/8*": [23, 23, 46, 146, 147, 147, 192, 192, 199], "ζ = 1/4*": [43, 43, 81, 142, 145, 145, 190, 190, 214], "ζ = 3/8*": [58, 58, 98, 142, 142, 143, 188, 188, 226], "ζ = 1/2": [64, 64, 101, 140, 140, 146, 187, 187, 231]}}, "density_of_states": {"bin_width_cm-1": 20, "percent_of_modes": [0, 1, 5, 17, 10, 0, 17, 16, 0, 22, 9, 2]}, "mean_frequency_cm-1": 138, "mean_frequency_by_element_cm-1": {"Sc": 188, "Pd": 128, "Bi": 99}, "debye_temperature_of_the_mean_frequency_K": 265, "widest_gap_cm-1": 27, "branch_groups": [{"branches": 3, "range_cm-1": [0, 101], "kinetic_energy_percent": {"Bi": 70, "Pd": 25}}, {"branches": 3, "range_cm-1": [128, 157], "kinetic_energy_percent": {"Pd": 64, "Bi": 25, "Sc": 11}}, {"branches": 3, "range_cm-1": [184, 231], "kinetic_energy_percent": {"Sc": 85, "Pd": 10}}], "zero_point_energy_meV_per_atom": 25.7, "vibrational_free_energy_meV_per_atom": {"50 K": 25, "100 K": 20, "200 K": -3, "298 K": -37, "600 K": -185, "1000 K": -441}, "vibrational_entropy_J_per_K_mol_atoms": {"50 K": 4.8, "100 K": 14.2, "200 K": 28.5, "298 K": 37.9, "600 K": 54.9, "1000 K": 67.6}, "isochoric_heat_capacity_J_per_K_mol_atoms": {"50 K": 9.1, "100 K": 17.9, "200 K": 22.8, "298 K": 23.9, "600 K": 24.7, "1000 K": 24.8}, "isochoric_specific_heat_at_298_K_J_per_g_K": 0.199, "mean_on_site_force_constant_N_per_m": {"Sc": 97, "Pd": 112, "Bi": 140}, "rms_displacement_along_one_axis_at_298_K_Å": {"Sc": 0.085, "Pd": 0.086, "Bi": 0.079}, "rms_displacement_along_one_axis_at_0_K_Å": {"Sc": 0.046, "Pd": 0.038, "Bi": 0.031}}, "structure": {"cell": {"a": 6.469}, "sites": [["Sc", "4a", 0, 0, 0], ["Pd", "4c", 0.25, 0.25, 0.25], ["Bi", "4b", 0.5, 0.5, 0.5]], "relaxed_in": "r²SCAN", "starting_structure": "a calculated one from the Materials Project"}, "ground_state": {"method": "r²SCAN", "program": "dft", "energy_above_hull_meV_per_atom": 0, "magnetic_order": "none"}, "notes_on_the_results": {"notes": ["With so small a gap the electrons are smeared by 0.15 eV, as a metal's are, which can put some of them across it.", "The band gap in r²SCAN is too small for Born charges, so the LO–TO splitting is left out near Γ, and the top of each band of modes may be too low. So may the highest frequency, and any gap between the bands may be too wide or not be real.", "The zone's boundary is listed only where a wave doubles the cell. The softest mode there has 60% of its kinetic energy on Bi and 36% on Pd, and moves the atoms mostly across the wavevector."]}, "run_times": {"this_property": ["r²SCAN single point (3 atoms, 3,456 k-points): 12 s on 4 vCPUs (AMD EPYC).", "r²SCAN single point, 14 runs: from 22 s (3 atoms, 3,456 k-points) to 2.5 min (12 atoms, 864 k-points) on 16 vCPUs (AMD EPYC), summing to 19 min.", "phonopy, phonon spectrum and thermal properties from given force constants (3 atoms): 2 s on 4 vCPUs (AMD EPYC).", "phonopy, phonon density of states from given force constants (3 atoms): 2 s on 4 vCPUs (AMD EPYC).", "phonopy, phonon dispersion from given force constants (3 atoms): 1 s on 4 vCPUs (AMD EPYC).", "Together these used 5.0 vCPU-hours."]}}